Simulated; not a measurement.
{"formula": "Rb2K2OI2", "space_group": "I4/mmm", "property": "point defect", "of": {"defect": "interstitial H"}, "method": {"name": "HSE06 supercell at one k-point, with the atoms held where r²SCAN+rVV10 left them after a search in PBEsol, and corrected for its size", "program": "VASP 6.6.1, with our DFT code for the band gap and the permittivities, and pydefect 0.10.1 for the correction", "known_error": "Hydrogen's levels were 0.09 eV from measured ones on average in eight semiconductors."}, "notes": ["Charges from +1 to −1 were calculated, in a supercell of 56 atoms whose images lie 10.6 Å apart. There, at one mean-value k-point, away from Γ, VASP relaxed eleven defect structures with PBEsol, and then, with r²SCAN+rVV10, the best at each charge that the defect held. A relaxation stops, often at its first step in the second functional, once it is predicted to gain under 4 meV more in the first or 8 meV in the second, and that gain is counted. One that runs out of steps may have up to 50 meV left. The size correction (after Kumagai and Oba) uses a static permittivity of 5.6 to 6.0 by axis.", "VASP then ran HSE06 on three of the defect's structures and on the perfect cell, with the atoms held. Those are the states that were stable in r²SCAN or might become so, and the hybrid hasn't tested any other charge. The valence-band top is the perfect cell's highest level, moved by r²SCAN's step from its k-point to the true top, and the gap of 2.4 eV is HSE06's by our DFT code. These values leave out spin–orbit coupling, which hardly changes the ground state's gap.", "Only its likeliest places were calculated, so a lower one may have been missed. Only the nearest neighbours are listed, so longer bonds may be left out.", "The remaining notes are on the crystal's structure and ground state.", "The gap in r²SCAN+rVV10 is typically 20 to 30% too narrow, by our tests."], "caution": "Some of these results are doubtful; see the notes after them.", "structure": {"cell": {"a": 5.289, "c": 17.948}, "sites": [["Rb", "4e", 0, 0, 0.1495], ["K", "4c", 0, 0.5, 0], ["O", "2a", 0, 0, 0], ["I", "4e", 0, 0, 0.3583]], "relaxed_in": "r²SCAN+rVV10", "starting_structure": "a calculated one, made by putting other elements into a structure from the Materials Project or the Crystallography Open Database and relaxing it with the learned potential PET-OMat"}, "values": {"host_band_gap_eV": 2.44, "stable_charges": [1, 0], "transition_levels": [{"charges": "+1/0", "above_valence_band_eV": 2.3, "below_conduction_band_eV": 0.14, "kind": "shallow donor"}]}, "ground_state": {"method": "r²SCAN+rVV10", "program": "our DFT code", "energy_above_hull_meV_per_atom": 0, "magnetic_order": "none"}, "notes_on_the_results": {"notes": ["As the Fermi level rises through the gap, the defect's charge goes from +1 to 0. (+1/0) is shallow: no deeper state of its electron was found, and a hydrogen-like model with a calculated band mass of 0.35 free-electron masses binds it by roughly 0.14 eV. No negative state was found to be stable in the gap (though −1 misses by only 0.01 eV).", "Counting from the valence-band top, the study from r²SCAN+rVV10's energies, in the same gap, has (+1/−1) at 2.22 eV.", "At a charge of +1, it has 1 O at 0.96 Å.", "A shallow level's depth isn't the hybrid's own, since the model takes its mass and permittivity from the study in r²SCAN. HSE06 often makes so wide a gap too narrow, by a few tenths of an eV or, in the widest, by over 2 eV, so levels may lie further from one edge or both than is given, and one just inside the true gap may be missed."]}, "run_times": {"this_property": ["Our DFT code, r²SCAN single point, 2 runs (7 atoms): 6 s (147 k-points) and 7 s (36 k-points) on 4 vCPUs.", "Our DFT code, r²SCAN single point with band energies, 3 runs (7 atoms): from 5 s (36 k-points, bands at 4 k-points) to 11 s (72 k-points, bands at 4 k-points) on 4 vCPUs, summing to 27 s.", "Our DFT code, HSE06 single point (7 atoms, 75 k-points): 34 s on 16 vCPUs (Intel Xeon).", "Our DFT code, r²SCAN DFPT Γ-point phonons, permittivity and Born charges with their ground state (7 atoms, 75 k-points, further k-points of its own for the field's response): 29 s on 16 vCPUs (Intel Xeon).", "pydefect, finite-size charge corrections, 15 runs: 2 to 4 s each on 4 vCPUs, summing to 41 s.", "Its runs, timed or not, include those on the perfect crystal, and the semilocal search for the defect's structures."]}}